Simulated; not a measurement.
{"formula": "Rb4KPu3O12", "space_group": "I4/m", "property": "Bader charges", "method": {"name": "r²SCAN+U (U = 1 eV on Pu), with Bader's analysis of the density", "program": "our DFT code", "known_error": "In our tests on over 100 crystals, our DFT code's and VASP's mean charges of an element differed by 0.01 e in the median, and by about 0.3 e at most, in perchlorates, where our DFT code's match a calculation with all the electrons."}, "notes": ["Sites are numbered by element in the order of the structure's list, and are given only where an element's atoms differ by 0.05 e or more.", "A Bader charge is not an oxidation state: in a salt it's usually smaller, and in an alloy it also counts how the atoms share the space.", "Our own script averages the atoms' charges, and gives any maximum of the density on a bond between two like atoms of a non-metal or metalloid to those atoms.", "The values leave out spin–orbit coupling.", "The remaining notes are on the crystal's structure and ground state.", "With spin–orbit coupling a gap in r²SCAN+U is usually too narrow, so it needn't be nearer the real one than the gap without.", "r²SCAN+U can choose the wrong magnetic order, or give one to a crystal that really has none.", "With a U, an order of the f orbitals can distort a crystal far more than it really does."], "caution": "The crystal's structure or ground state is in some doubt; see the notes after the results.", "values": {"mean_charges_e": {"Rb": 0.87, "K": 0.86, "Pu": 2.71, "O": -1.04}, "charges_of_unlike_sites_e": {"Pu1": 2.76, "Pu2": 2.69, "O1": -1.15, "O2": -0.95, "O3": -0.96, "O4": -1.11}, "mean_basin_volumes_Å3": {"Rb": 23.8, "K": 17.1, "Pu": 13.7, "O": 15.2}}, "structure": {"cell": {"a": 8.756, "c": 8.753}, "sites": [["Rb", "8f", 0.25, 0.25, 0.25], ["K", "2a", 0, 0, 0], ["Pu", "2b", 0, 0, 0.5], ["Pu", "4c", 0, 0.5, 0], ["O", "4d", 0, 0.5, 0.25], ["O", "4e", 0, 0, 0.2895], ["O", "8h", 0.005, 0.2917, 0], ["O", "8h", 0.2591, 0.5024, 0]], "relaxed_in": "r²SCAN+U (U = 1 eV on Pu)", "starting_structure": "a calculated one from the Alexandria database"}, "ground_state": {"method": "r²SCAN+U", "program": "our DFT code", "energy_above_hull_meV_per_atom": 0, "magnetic_order": "ferromagnetic", "kind_of_order_is_decided_in_this_method": false}, "notes_on_the_results": {"notes": ["The remaining notes are on the crystal's structure and ground state.", "The crystal's structure is within 0.1 Å of space group I4/mmm.", "The crystal's relaxation began in space group Im-3m with 20 atoms in the primitive cell, and didn't keep that symmetry.", "The ground state's moments on plutonium are the spins alone, without the orbital moments that spin–orbit coupling brings. The real moments on plutonium, and their order, may be quite different, or they may vanish.", "The magnetic order is undecided, since the lowest states are too close to rank with confidence.", "The gap depends on the order: in r²SCAN+U and on the same k-points, another state, with a net moment of 3.0 μB per formula unit, has a gap that is 0.06 eV wider."]}, "run_times": {"this_property": ["Our DFT code, r²SCAN+U single point with Bader charges (20 atoms, 192 k-points, spin-polarised): 41 s on 16 vCPUs (Intel Xeon)."]}}